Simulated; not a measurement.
{"formula": "VSe2", "space_group": "P-3m1", "property": "the optical frequencies, with the atoms that move in each", "method": {"name": "lattice dynamics at Γ, starting from the crystal as relaxed in vdW-DF-cx", "program": "VASP 6.6.1", "run_in": "vdW-DF-cx", "as_run": ["VASP calculated the vibrations at Γ from displacements in vdW-DF-cx, for the relaxed crystal, in its magnetic order."], "in_general": "The harmonic frequencies at the zone centre of the primitive cell are calculated in the ground state's own method and magnetic order, for a metal or an insulator. They leave out the longitudinal shift, anharmonicity and the rest of the zone, so they can't show that a crystal is stable. Against 15 or more crystals' measurements, r²SCAN's and HSE06's highest frequency was typically 2 or 3% off, more if soft. Our DFT code gives the force constants, or VASP the forces on displaced atoms, from which our own scripts take them. The scripts impose the crystal's symmetry and the acoustic sum rule, and find the modes.", "caveats": ["The ground state's runs didn't search the filling of the open d or f shell, so a state of lower energy, perhaps with a gap, may have been missed."]}, "notes": ["VASP calculated the vibrations at Γ from displacements in vdW-DF-cx, for the relaxed crystal, in its magnetic order."], "structure": {"cell": {"a": 3.301, "c": 6.093}, "sites": [["V", "1a", 0, 0, 0], ["Se", "2d", "1/3", "2/3", 0.2582]], "relaxed_in": "vdW-DF-cx", "starting_structure": "a calculated one from the Materials Project"}, "values": {"lowest_optical_vibration_at_Γ_in_cm⁻¹": 148, "highest_vibration_at_Γ_without_the_longitudinal_shift_in_cm⁻¹": 354}, "notes_on_the_results": {"notes": ["Optical vibrations at Γ in cm⁻¹, each with the element that has the largest share of its kinetic energy: 148 (×2, 100% Se), 218 (100% Se), 219 (×2, 76% V), 354 (76% V).", "Each element's frequency in cm⁻¹, if one of its atoms moved in every primitive cell, all in step, with the other atoms held, as a root mean square over sites and directions: V 236 and Se 156. That leaves out the forces between an atom and its own copies, the nearest 3.3 Å away, so an atom that moved alone could be far faster. The root mean square of all the frequencies at Γ, with the three acoustic ones as zero, is 186 cm⁻¹."]}, "run_times": {"this_calculation": ["VASP, vdW-DF-cx forces in one displaced cell for Γ phonons, 3 runs (6 atoms, 900 k-points, spin-polarised): 5.7 to 7.6 min each on 16 vCPUs, summing to 21 min."]}}